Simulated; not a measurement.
{"formula": "Al2SiSe", "space_group": "I-42d", "property": "lattice thermal conductivity", "of": {"temperature_K": 600}, "method": {"name": "the phonons' Boltzmann equation with three-phonon, four-phonon and isotope scattering, and wave-like tunnelling between branches, on forces from r²SCAN", "program": "The DFT code, phono3py 4.13 and FourPhonon 1.3, with our own scripts for the force constants", "known_error": "In our test of r²SCAN near 300 K on 44 crystals that are bonded in three dimensions, it lay typically 13% above single crystals' measured values and 50% above polycrystals', and one in ten was off by a factor of 2."}, "notes": ["The crystal is taken as perfectly ordered, and any mixing of its elements on one kind of site, as in a solid solution, would usually lower the conductivity, and greatly if their masses differ widely.", "The conductivity is a mean over directions, for the perfect lattice as it is at 0 K, whether or not that survives to this temperature.", "The force constants were fitted to the forces in 140 randomly displaced supercells, with Born charges found by perturbation theory with r²SCAN.", "The strongest bonds set the cubic forces' share, which says little of a loosely held atom.", "The carriers' medians are weighted by the heat that each mode carries, and that of the free path needn't be the product of the other two. These medians follow whichever modes still carry the heat, so more scattering can raise them.", "Branches are counted from the lowest at each wavevector.", "The phonons' mesh has 1,210 wavevectors, and a listed mode's share of the heat is that of all its equivalent wavevectors together. The modes nearest Γ also stand for the longer waves that the mesh misses, so their shares, and those of the lowest frequencies, depend on the mesh.", "Tunnelling between branches is in the conductivity, and is left out of the shares of the heat and of the medians.", "The grains' walls are taken to scatter every phonon. The values by axis within one grain have the bulk crystal's tunnelling.", "Wavevectors q are in the reciprocal axes of the conventional cell.", "The remaining notes are on the crystal's structure and ground state.", "The gap in r²SCAN is typically 20 to 30% too narrow, by our tests."], "values": {"conductivity_W_per_m_K": 8.2, "conductivity_by_axis_W_per_m_K": {"a": 8.3, "b": 8.3, "c": 7.9}, "isotopically_pure_conductivity_W_per_m_K": 8.4, "conductivity_in_100_nm_grains_W_per_m_K": 5.0, "conductivity_by_axis_within_one_100_nm_grain_W_per_m_K": {"a": 5.2, "b": 5.2, "c": 4.6}, "frequency_below_which_heat_is_carried_in_100_nm_grains_cm-1": {"50%": 81, "90%": 147}, "percent_of_heat_by_the_lowest_three_branches_in_100_nm_grains": 66, "lattice_thermal_diffusivity_mm2_per_s": 4.8, "isochoric_heat_capacity_MJ_per_m3_K": 1.7, "heat_carriers": {"median_free_path_nm": 51, "median_speed_km_per_s": 2.9, "median_lifetime_ps": 15, "percent_of_heat_capacity_that_carries_half_the_heat": 1.5}, "frequency_below_which_heat_is_carried_cm-1": {"50%": 63, "90%": 131}, "percent_of_heat_by_frequency_cm-1": {"0 to 40": 26, "40 to 60": 19, "60 to 80": 21, "80 to 100": 14, "100 to 120": 8, "120 to 140": 4, "140 to 160": 4, "over 160": 4}, "percent_of_heat_by_branch": {"1": 35, "2": 24, "3": 19, "4": 3, "5": 5, "6": 4, "7 to 24": 11}, "modes_that_carry_the_most_heat": [{"branch": 3, "at": "q = (1/11, 0, 0)", "equivalent_wavevectors": 4, "frequency_cm-1": 31, "speed_km_per_s": 5.7, "lifetime_ps": 87, "percent_of_heat": 4.6}, {"branch": 1, "at": "q = (1/11, 0, 1/5)", "equivalent_wavevectors": 8, "frequency_cm-1": 23, "speed_km_per_s": 2.9, "lifetime_ps": 180, "percent_of_heat": 4.6}, {"branch": 2, "at": "q = (1/11, 0, 0)", "equivalent_wavevectors": 4, "frequency_cm-1": 21, "speed_km_per_s": 3.9, "lifetime_ps": 130, "percent_of_heat": 3.2}, {"branch": 3, "at": "q = (0, 0, 1/5)", "equivalent_wavevectors": 2, "frequency_cm-1": 34, "speed_km_per_s": 5.9, "lifetime_ps": 65, "percent_of_heat": 2.0}, {"branch": 1, "at": "q = (1/11, 1/11, 0)", "equivalent_wavevectors": 4, "frequency_cm-1": 20, "speed_km_per_s": 2.7, "lifetime_ps": 170, "percent_of_heat": 1.7}, {"branch": 1, "at": "q = (1/11, 0, 0)", "equivalent_wavevectors": 4, "frequency_cm-1": 21, "speed_km_per_s": 3.9, "lifetime_ps": 70, "percent_of_heat": 1.7}, {"branch": 3, "at": "q = (1/11, 0, 1/5)", "equivalent_wavevectors": 8, "frequency_cm-1": 50, "speed_km_per_s": 6.0, "lifetime_ps": 16, "percent_of_heat": 1.7}, {"branch": 1, "at": "q = (1/11, 1/11, 1/5)", "equivalent_wavevectors": 8, "frequency_cm-1": 29, "speed_km_per_s": 3.1, "lifetime_ps": 62, "percent_of_heat": 1.5}], "heat_capacity_weighted_anharmonic_linewidth_percent_of_frequency": 1.9, "cubic_forces_at_classical_thermal_displacements_percent_of_harmonic": 25, "four_phonon_percent_of_heat_carrying_phonons_scattering": 15, "tunnelling_percent_of_conductivity": 2}, "structure": {"cell": {"a": 5.702, "c": 11.528}, "sites": [["Al", "8d", 0.2298, 0.25, 0.125], ["Si", "4a", 0, 0, 0], ["Se", "4b", 0, 0, 0.5]], "relaxed_in": "r²SCAN", "starting_structure": "a calculated one from the Alexandria database"}, "ground_state": {"method": "r²SCAN", "program": "dft", "energy_above_hull_meV_per_atom": 71, "magnetic_order": "none"}, "notes_on_the_results": {"notes": ["The conductivity would be 18% higher without four-phonon scattering, and unchanged in the relaxation-time approximation.", "Our own correction for the longest sound waves, which phono3py's mesh samples poorly, gives 11% of the conductivity.", "Tunnelling isn't calculated again for the mean values without four-phonon scattering, with one isotope of each element and in grains, but is held at 0.20 W/(m K).", "By the fitted force constants, the lowest optical mode at Γ is 103 cm⁻¹, moving the atoms mostly perpendicular to c, with 56% of its kinetic energy on Se and 36% on Al; and the lowest mode of the waves that double the cell, at q = (1/2, 1/2, 0), is 76 cm⁻¹, moving the atoms mostly perpendicular to c, with 55% of its kinetic energy on Se, 32% on Al and 13% on Si.", "A separate calculation of its harmonic spectrum, by frozen waves, found no imaginary mode at its own wavevectors."]}, "run_times": {"this_property": ["Drawing of randomly displaced supercells: 1 s on 4 vCPUs (AMD EPYC).", "r²SCAN single point, 80 runs: from 7 s (32 atoms, 12 k-points) to 16 s (40 atoms, 12 k-points) on 16 vCPUs (AMD EPYC), summing to 15 min.", "r²SCAN single point, 64 runs: from 11 s (24 atoms, 9 k-points) to 40 s (40 atoms, 6 k-points) on 4 vCPUs (AMD EPYC), summing to 22 min.", "r²SCAN DFPT permittivity and Born charges with their ground state (8 atoms, 75 k-points, further k-points of its own for the field's response): 43 s on 4 vCPUs (AMD EPYC).", "phono3py and FourPhonon, phonon Boltzmann transport with three-phonon scattering and randomly sampled four-phonon processes, after a fit of force constants to given forces (8 atoms, 1,210 three-phonon q-points): 2.4 min on 16 vCPUs (Intel Xeon).", "Together these used 6.1 vCPU-hours."]}}